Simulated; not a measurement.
{"title": "On α-AlF₃(01-12) at its fivefold site, Zn(C₂H₅)₂ hands one C₂H₅ to one Al atom, and leaves with one of the surface's halogen atoms", "sort": "barrier of a ligand exchange", "process": "A model of a step in thermal atomic layer etching. Materials and reagents are varied systematically, so this pair needn't be a known or workable etch.", "equation": "F* + Zn(C₂H₅)₂ → C₂H₅* + ZnF(C₂H₅)", "notation": "A star marks what is bound to the surface. Each gas is the one written molecule, though some would condense or form dimers, as those of Al and Ga do strongly.", "surface": "α-AlF₃(01-12) at its fivefold site. The reacting atom is one of the top Al atoms, chosen for its low coordination. It starts with 5 F as neighbours, of which no F is terminal. Only paths that hand the ligand to that atom were searched.", "series": [{"series": "On fluorides and fluorinated surfaces, Zn(C₂H₅)₂ hands one C₂H₅ to a metal atom, and leaves with one of the surface's halogen atoms", "what_changes": "the surface", "here": "α-AlF₃(01-12) at its fivefold site"}, {"series": "On surfaces of AlF₃, Zn(C₂H₅)₂ hands one C₂H₅ to a metal atom, and leaves with one of the surface's halogen atoms", "what_changes": "the face or the site", "here": "α-AlF₃(01-12) at its fivefold site"}, {"series": "On the fivefold site of the (01-12) face of a trifluoride of corner-sharing octahedra, Zn(C₂H₅)₂ hands one C₂H₅ to a metal atom, and leaves with one of the surface's halogen atoms", "what_changes": "the compound", "here": "AlF₃"}, {"series": "On α-AlF₃(01-12) at its fivefold site, ZnL₂ hands one L to one Al atom, and leaves with one of the surface's halogen atoms", "what_changes": "the ligand L", "here": "C₂H₅"}], "method": {"slab": "The slab was cut from the crystal, at r²SCAN+rVV10's lattice, as a stoichiometric and nonpolar one whose ending the learned potential PET-MAD chose. Both its sides were relaxed in r²SCAN+rVV10 before its lowest atoms were held. For this record DFT relaxed all but the 56 held atoms of the slab's 192 (Al₄₈F₁₄₄), in a periodic cell of 13.87 by 13.87 Å at 88° (1.92 nm²) that is 27.5 Å high.", "dft": "Plane-wave PAW DFT, with a cutoff of 570 eV (around which the plane waves fade out), the Γ point alone, Gaussian smearing of 0.02 eV and a dipole correction. Each gas is one molecule in a box, at the same cutoff. Structures were converged on r²SCAN+rVV10's own forces, to 0.03 eV/Å unless a doubt says otherwise, by our optimiser, in which a learned potential only chooses the next point. Each energy is then a single point with a search for lower electronic states, magnetic ones included. The values in HSE06-D3(BJ), rev-vdW-DF2, RPBE and ωB97M-V are such single points on r²SCAN+rVV10's structures, and not those methods' own minima or saddles. RPBE has no dispersion term, so can put a state that dispersion binds, as it does a large adsorbed molecule, far too high.", "search": "Paths were searched with the potential PET-MAD (PET-MAD-S 1.6, learned from r²SCAN without spin), with D3(BJ) added. From 32 choices of reacting atoms it relaxed 215 poses with the bonds half made, tried to climb from 44 of them to saddles, and drove the bonds from 20 other starts, and found 14 paths, repeats included. The choices were of these sorts: Zn goes to a terminal F that isn't bonded to that Al atom; Zn goes to a bridging F of the same Al atom; Zn goes to a bridging F that isn't bonded to that Al atom. 2 of the lowest paths were then tried in DFT. The record gives one that runs downhill from the gas if there is one, and otherwise the lowest, preferring those without side reactions. Each saddle has a negative curvature in DFT, and was followed down on both sides. A lower path, or another reaction altogether, may exist. Any barrier between the gas and the path's start wasn't searched for in DFT. Where a path's products lie above its saddle, it was ranked mostly by their energy in the potential. The potential also searched for deeper bound states, from about 30 starts in which the ligand had already passed. In r²SCAN+rVV10, none had a rise to the products over 0.1 eV above the path's largest.", "zero_point_terms": "They are harmonic, from the vibrations of 19 atoms at and around the reacting bonds, with all the others held. None is given for a value whose free molecule isn't wholly among those atoms.", "warnings": "The optimiser's points go through the program's interface for dynamics, which can warn of a trajectory's energy whenever the search jumps to an unrelated structure. A real change of electronic state at a given structure shows against its single point, and is then listed as a doubt."}, "known_errors": ["This sort missed our check against the temperatures at which chlorosilanes begin to exchange Cl for F on fluoride powders, which tests only an order. Over 14 cases, the path's highest point over the free reagent in r²SCAN+rVV10 put 16 of 22 like pairs (73%) in the measured order, where the mark was 75% and chance gives 50%. No other reagent or sort of surface was tested. Si(CH₃)₄, which doesn't react, lay above SiCl₄ on 5 of the 5 fluorides that have both values, where the mark was 5 of 6. No single step's measured barrier was found.", "A search with twice the effort and another seed led DFT to a highest saddle or a product over 0.1 eV lower in 8 of 28 repeated cases (by up to 1.19 eV), and to another sort of outcome in 3. On bare oxides alone, it found a lower one in 4 of 7. A finer k-mesh changed 14 cases' energies by 0.003 eV on average (0.4% of their mean size), and by at most 0.01.", "Molecules and crystals passed our check of the changes between like cases, against measured or tabulated enthalpies, which include the vibrations that these energies lack. r²SCAN+rVV10's mean errors, with their shares of the enthalpies' mean size, were 0.17 eV (5%) for 19 sublimations of halides, 0.10 eV (9%) for 13 gaseous dimers and adducts, 0.31 eV (33%) for 9 gas reactions that each exchange two to four F for Cl (half of it from InF₃ alone) and 0.33 eV (35%) for 4 reactions that form gaseous acetylacetonates. In the first two groups its values mostly lie above the enthalpies. On r²SCAN+rVV10's structures the four shares were 4, 8, 50 and 52% in HSE06-D3(BJ); 11, 10, 39 and 46% in rev-vdW-DF2; 43, 42, 41 and 53% in RPBE; 4, 5, 35 and 24% in ωB97M-V.", "Energies are electronic ones, extrapolated to no smearing, with no zero-point, thermal or entropy terms and no spin–orbit coupling. They hold for this slab and coverage, and the slab's size wasn't varied for this case."], "doubts": ["Some of these results are doubtful; see the notes after them."], "reacting_bonds": {"site_and_mechanism": "Zn goes to a terminal F that isn't bonded to that Al atom", "bonds_to_form": ["C194–Al16", "Zn193–F180"], "bonds_to_break": ["Zn193–C194"]}, "outcome": "One saddle was found on the path. The step's largest rise is from the adsorbed complex to the products apart.", "values": [{"quantity": "barrier", "definition": "The energy of the saddle less that of the adsorbed complex. The path itself starts 0.24 eV above the latter, and no barrier between those two was calculated.", "eV": {"r²SCAN+rVV10": 0.67, "HSE06-D3(BJ)": 0.67, "rev-vdW-DF2": 0.68, "RPBE": 0.65, "ωB97M-V": 0.64}, "agreement": "The slab's 4 methods with dispersion span 0.04 eV, or 6% of r²SCAN+rVV10's value.", "zero_point_term_to_add_eV": {"r²SCAN+rVV10": -0.02}}, {"quantity": "saddle's energy from the gas", "definition": "The energy of the saddle less that of the reactants apart. It's negative where the saddle lies below the gas's level.", "eV": {"r²SCAN+rVV10": -0.76, "HSE06-D3(BJ)": -0.55, "rev-vdW-DF2": -0.3, "RPBE": 1.12, "ωB97M-V": -0.68}, "agreement": "The slab's 4 methods with dispersion agree on the sign, and span 0.46 eV, or 61% of r²SCAN+rVV10's value. RPBE, without dispersion, has the opposite sign to r²SCAN+rVV10."}, {"quantity": "reverse barrier", "definition": "The energy of the saddle less that of the path's end.", "eV": {"r²SCAN+rVV10": 0.04, "HSE06-D3(BJ)": 0.05, "rev-vdW-DF2": 0.06, "RPBE": 0.05, "ωB97M-V": 0.04}, "agreement": "The slab's 4 methods with dispersion span 0.02 eV.", "zero_point_term_to_add_eV": {"r²SCAN+rVV10": -0.02}}, {"quantity": "largest rise", "definition": "Each method's own largest rise from one state to a later one, between the reactants and the products, among the states that it calculated. In r²SCAN+rVV10 it's from the adsorbed complex to the products apart.", "eV": {"r²SCAN+rVV10": 3.18, "HSE06-D3(BJ)": 2.93, "rev-vdW-DF2": 2.61, "RPBE": 1.85, "ωB97M-V": 3.02}, "agreement": "The slab's 4 methods with dispersion span 0.57 eV, or 18% of r²SCAN+rVV10's value."}, {"quantity": "adsorption energy", "definition": "The energy of the adsorbed complex less that of the reactants apart. It's negative where the gas binds. That state is a chemically bound adduct, with Zn193–F178 formed. Only places near the reacting sites were searched.", "eV": {"r²SCAN+rVV10": -1.43, "HSE06-D3(BJ)": -1.22, "rev-vdW-DF2": -0.98, "RPBE": 0.47, "ωB97M-V": -1.32}, "agreement": "The slab's 4 methods with dispersion agree on the sign, and span 0.45 eV, or 31% of r²SCAN+rVV10's value. RPBE, without dispersion, has the opposite sign to r²SCAN+rVV10."}, {"quantity": "reaction energy", "definition": "The energy of the products apart less that of the reactants apart. It's negative where the step releases energy. The surface after was relaxed from this path's end, and may not be in its lowest form.", "eV": {"r²SCAN+rVV10": 1.75, "HSE06-D3(BJ)": 1.71, "rev-vdW-DF2": 1.63, "RPBE": 1.85, "ωB97M-V": 1.69}, "agreement": "The slab's 4 methods with dispersion agree on the sign, and span 0.12 eV, or 7% of r²SCAN+rVV10's value. RPBE, without dispersion, has the same sign as r²SCAN+rVV10."}, {"quantity": "reaction energy before anything leaves", "definition": "The energy of the path's end less that of the reactants apart.", "eV": {"r²SCAN+rVV10": -0.8, "HSE06-D3(BJ)": -0.6, "rev-vdW-DF2": -0.36, "RPBE": 1.06, "ωB97M-V": -0.72}, "agreement": "The slab's 4 methods with dispersion agree on the sign, and span 0.44 eV, or 55% of r²SCAN+rVV10's value. RPBE, without dispersion, has the opposite sign to r²SCAN+rVV10."}, {"quantity": "desorption energy of what leaves", "definition": "The energy of the products apart less that of the path's end. It includes the surface's relaxation afterwards, and no barrier to it was searched for.", "eV": {"r²SCAN+rVV10": 2.55, "HSE06-D3(BJ)": 2.31, "rev-vdW-DF2": 1.99, "RPBE": 0.78, "ωB97M-V": 2.41}, "agreement": "The slab's 4 methods with dispersion agree on the sign, and span 0.56 eV, or 22% of r²SCAN+rVV10's value. RPBE, without dispersion, has the same sign as r²SCAN+rVV10."}, {"quantity": "reaction energy once the surface has settled", "definition": "The same equation's energy, with the surface after in the lowest form that a separate search found for the ligand on that atom. It was relaxed by DFT, at a cutoff of 570 eV throughout, and no path to it was calculated. This record's doubts don't cover that form.", "eV": {"r²SCAN+rVV10": 1.3, "rev-vdW-DF2": 1.26, "RPBE": 1.65, "HSE06-D3(BJ)": 1.32, "ωB97M-V": 1.29}, "agreement": "The slab's 4 methods with dispersion agree on the sign, and span 0.06 eV, or 5% of r²SCAN+rVV10's value. RPBE, without dispersion, has the same sign as r²SCAN+rVV10."}], "rate_constants": {"about": "log₁₀ of rates in s⁻¹ over one saddle at one site, by harmonic transition-state theory. Each takes its method's energies, and r²SCAN+rVV10's quantum vibrations of the atoms that the zero-point terms cover, with those under 50 cm⁻¹ raised to that. The spread is that of the methods with dispersion. It isn't the whole error, since tunnelling, other paths, anharmonic motion and the other atoms' entropy are left out. None is given where a barrier is too low for the theory, or from a molecule that the method binds by under 3kT. They haven't been checked against measurements, and aren't rates of growth or etching.", "tables": [{"of": "From the adsorbed complex over the saddle. The molecule can desorb instead, so this doesn't rank gases by how readily they react. The products lie above this saddle, so the whole step can be far slower.", "rates": [{"celsius": 150, "log10_per_second": {"r²SCAN+rVV10": 4.4, "HSE06-D3(BJ)": 4.3, "rev-vdW-DF2": 4.3, "RPBE": null, "ωB97M-V": 4.7}, "spread_in_decades": 0.4}, {"celsius": 250, "log10_per_second": {"r²SCAN+rVV10": 5.9, "HSE06-D3(BJ)": 5.8, "rev-vdW-DF2": 5.8, "RPBE": null, "ωB97M-V": 6.1}, "spread_in_decades": 0.3}, {"celsius": 350, "log10_per_second": {"r²SCAN+rVV10": 6.9, "HSE06-D3(BJ)": 6.9, "rev-vdW-DF2": 6.8, "RPBE": null, "ωB97M-V": 7.1}, "spread_in_decades": 0.3}]}, {"of": "Backwards from the path's end over the saddle. The molecule can desorb instead, so this doesn't rank gases by how readily they react.", "rates": [{"celsius": 150, "log10_per_second": {"r²SCAN+rVV10": null, "HSE06-D3(BJ)": 12.0, "rev-vdW-DF2": 11.9, "RPBE": 12.0, "ωB97M-V": null}}, {"celsius": 250, "log10_per_second": {"r²SCAN+rVV10": null, "HSE06-D3(BJ)": 12.1, "rev-vdW-DF2": 12.1, "RPBE": 12.1, "ωB97M-V": null}}, {"celsius": 350, "log10_per_second": {"r²SCAN+rVV10": null, "HSE06-D3(BJ)": 12.2, "rev-vdW-DF2": 12.1, "RPBE": 12.2, "ωB97M-V": null}}]}]}, "notes": ["The potential also found a route to the products apart with no saddle, whose top it puts at +1.2 eV, so the gas may be able to leave without crossing this one."], "states": {"about": "All of these are r²SCAN+rVV10's, unless a key names another method. An atom's number is its place in the cell, and a bonded neighbour is any atom within about 1.3 times the sum of the covalent radii, which at a saddle can be a mere contact. Energies count from the surface before the step, with any arriving gas far away. An imaginary wavenumber is from DFT's curvature along a direction that the optimiser's model gave, so its size is a lower limit. Stiff vibrations are the harmonic ones above 1300 cm⁻¹, of the atoms around the reacting bonds alone. A slab's gap and edges are those of the whole thin slab at its k-points, surface states and underside included, so they aren't the material's own. Where a molecule has no bound empty level, its LUMO is a state of its box. The dipole is the whole cell's, and is positive where its positive end is on top.", "in_order": [{"state": "the surface before the step", "is": "a minimum", "bonded_neighbours_Å": {"Al16": "F102 1.73, F103 1.75, F101 1.76, F100 1.76, F104 1.76", "F180": "Al36 1.66"}, "bader_charges_e": {"Al16": 2.66, "F180": -0.87}, "gap_eV": {"r²SCAN+rVV10": 6.76, "HSE06-D3(BJ)": 8.19}, "band_edges_from_the_vacuum_eV": {"r²SCAN+rVV10": {"highest_filled": -10.18, "lowest_empty": -3.42}, "HSE06-D3(BJ)": {"highest_filled": -11.36, "lowest_empty": -3.17}}, "dipole_e_Å": 0.0}, {"state": "the arriving gas", "is": "a molecule of ZnC₄H₁₀", "lengths_Å": {"Zn193–C194": 1.93}, "bonded_neighbours_Å": {"Zn193": "C194 1.93, C201 1.93", "C194": "H196 1.10, H197 1.10, C195 1.53, Zn193 1.93"}, "bader_charges_e": {"Zn193": 0.78, "C194": -0.31}, "homo_lumo_gap_eV": {"r²SCAN+rVV10": 5.2, "HSE06-D3(BJ)": 5.56}}, {"state": "the adsorbed complex", "is": "a minimum off the path, the lowest that was found with the gas whole, which may lie at another site", "energy_eV": -1.43, "lengths_Å": {"Zn193–C194": 1.93, "C201–Al16": 2.04, "Zn193–F178": 2.1}, "bonded_neighbours_Å": {"Al16": "F101 1.80, F103 1.81, F100 1.84, F104 1.86, F102 1.88, C201 2.04", "F178": "Al18 1.73, Zn193 2.10", "Zn193": "H204 1.85, C194 1.93, C201 2.21, F178 2.10", "C194": "H196 1.09, H197 1.09, C195 1.53, Zn193 1.93", "C201": "H203 1.10, H204 1.11, C202 1.53, Al16 2.04, Zn193 2.21"}, "bader_charges_e": {"Al16": 2.61, "F178": -0.85, "Zn193": 0.98, "C194": -0.28, "C201": -0.64, "sum over the atoms from the gas": 0.13}, "gap_eV": {"r²SCAN+rVV10": 4.51, "HSE06-D3(BJ)": 5.33}, "dipole_e_Å": 1.06, "other_bonds_since_the_reactants": "Al16–C201, F178–Zn193 and Zn193–H204 formed"}, {"state": "the path's start", "is": "a minimum", "energy_eV": -1.19, "lengths_Å": {"C194–Al16": 2.87, "Zn193–F180": 2.55, "Zn193–C194": 1.96}, "other_bonds_since_the_reactants": "Al31–H204 formed"}, {"state": "the saddle", "is": "a saddle", "energy_eV": -0.76, "lengths_Å": {"C194–Al16": 2.02, "Zn193–F180": 2.14, "Zn193–C194": 2.61}, "angles_deg": {"Zn193–C194–Al16": 95, "C194–Zn193–F180": 113}, "imaginary_wavenumber_per_cm": 49, "bonded_neighbours_Å": {"Al16": "F100 1.82, F104 1.83, F103 1.84, F101 1.84, F102 1.93, C194 2.02", "F180": "Al36 1.73, Zn193 2.14", "Zn193": "H199 1.86, C201 1.94, C195 2.21, F180 2.14", "C194": "H197 1.09, H196 1.10, C195 1.55, Al16 2.02"}, "bader_charges_e": {"Al16": 2.6, "F180": -0.86, "Zn193": 1.04, "C194": -0.62}, "gap_eV": {"r²SCAN+rVV10": 4.74, "HSE06-D3(BJ)": 5.71}, "dipole_e_Å": 1.23, "other_bonds_since_the_reactants": "Zn193–C195 and Zn193–H199 formed"}, {"state": "the path's end", "is": "a minimum", "energy_eV": -0.8, "lengths_Å": {"C194–Al16": 1.99, "Zn193–F180": 2.03, "Zn193–C194": 3.25}, "bonded_neighbours_Å": {"Al16": "F100 1.83, F104 1.84, F101 1.84, F103 1.85, F102 1.92, C194 1.99", "F180": "Al36 1.75, Zn193 2.03", "Zn193": "H200 1.86, C201 1.93, C195 2.29, F180 2.03", "C194": "H196 1.09, H197 1.09, C195 1.53, Al16 1.99"}, "bader_charges_e": {"Al16": 2.6, "F180": -0.84, "Zn193": 1.04, "C194": -0.58}, "gap_eV": {"r²SCAN+rVV10": 4.39, "HSE06-D3(BJ)": 5.33}, "dipole_e_Å": 1.33, "other_bonds_since_the_reactants": "Zn193–C195 and Zn193–H200 formed"}, {"state": "the surface after the step", "is": "a minimum", "lengths_Å": {"C194–Al16": 1.96}, "bonded_neighbours_Å": {"Al16": "F101 1.82, F100 1.83, F104 1.85, F103 1.93, F102 2.03, C194 1.96", "C194": "H197 1.10, H196 1.10, C195 1.54, Al16 1.96"}, "bader_charges_e": {"Al16": 2.58, "C194": -0.66}, "gap_eV": {"r²SCAN+rVV10": 3.17, "HSE06-D3(BJ)": 4.07}, "band_edges_from_the_vacuum_eV": {"r²SCAN+rVV10": {"highest_filled": -6.58, "lowest_empty": -3.41}, "HSE06-D3(BJ)": {"highest_filled": -7.26, "lowest_empty": -3.19}}, "dipole_e_Å": 0.29}, {"state": "the leaving gas", "is": "a molecule of ZnC₂H₅F", "lengths_Å": {"Zn193–F180": 1.74}, "stiff_vibrations_per_cm": [1449, 3026, 3065], "bonded_neighbours_Å": {"F180": "Zn193 1.74", "Zn193": "F180 1.74, C201 1.90"}, "bader_charges_e": {"F180": -0.72, "Zn193": 0.99}, "homo_lumo_gap_eV": {"r²SCAN+rVV10": 6.21, "HSE06-D3(BJ)": 6.73}}]}, "structures": {"about": "Positions in Å of the reacting groups and the atoms that hold them, with the vacuum along +z. The minima and saddles are r²SCAN+rVV10's. The slab is periodic in its plane, so two bonded atoms may be printed a cell apart.", "the path's start": "Al16 10.95 3.86 14.62; Al31 7.62 7.32 14.69; Al36 7.50 3.81 14.90; F100 12.69 4.12 14.48; F101 10.73 5.57 15.01; F102 10.59 4.17 12.91; F103 9.27 3.48 14.96; F104 11.25 2.12 14.40; F180 7.39 4.09 16.56; Zn193 9.41 5.38 17.44; C194 10.93 4.15 17.47; C195 11.09 3.23 18.68; H196 11.84 4.75 17.34; H197 10.89 3.44 16.60; H198 10.24 2.55 18.79; H199 11.16 3.83 19.59; H200 12.00 2.62 18.61; C201 8.13 6.85 17.20; C202 7.99 7.97 18.23; H203 7.16 6.40 16.96; H204 8.64 7.30 16.32; H205 8.96 8.42 18.44; H206 7.59 7.57 19.16; H207 7.32 8.76 17.90", "the saddle": "Al16 11.00 3.83 14.89; Al31 7.60 7.36 14.58; Al36 7.48 3.81 14.84; F100 12.73 4.15 14.41; F101 10.65 5.64 14.95; F102 10.62 4.08 13.02; F103 9.20 3.50 15.01; F104 11.23 2.07 14.43; F180 7.33 4.12 16.54; Zn193 9.04 5.05 17.43; C194 11.27 3.82 16.89; C195 10.25 3.26 17.92; H196 11.55 4.85 17.17; H197 12.20 3.28 17.10; H198 10.38 2.18 18.01; H199 9.17 3.20 17.61; H200 10.33 3.67 18.93; C201 8.26 6.83 17.43; C202 8.57 7.81 18.56; H203 7.19 6.64 17.34; H204 8.67 7.26 16.51; H205 9.64 7.99 18.64; H206 8.20 7.44 19.51; H207 8.08 8.77 18.37", "the path's end": "Al16 11.05 3.81 14.87; Al31 7.60 7.36 14.60; Al36 7.51 3.80 14.86; F100 12.77 4.16 14.35; F101 10.68 5.61 15.03; F102 10.62 4.11 13.02; F103 9.23 3.50 15.03; F104 11.24 2.06 14.33; F180 7.36 4.09 16.58; Zn193 8.75 5.25 17.49; C194 11.46 3.58 16.81; C195 10.36 3.66 17.87; H196 12.24 4.29 17.08; H197 11.92 2.59 16.93; H198 10.55 3.10 18.79; H199 9.38 3.27 17.54; H200 10.34 4.71 18.30; C201 8.03 7.04 17.39; C202 8.31 8.06 18.48; H203 6.96 6.93 17.21; H204 8.55 7.42 16.49; H205 9.38 8.18 18.64; H206 7.86 7.75 19.43; H207 7.90 9.03 18.22"}, "notes_on_the_results": {"doubts": ["DFT also converged a saddle 0.22 eV lower, on a proposed path that it didn't follow. That may belong to only a part of the step or lead to a poorer product, or the barrier may be that much lower.", "This path leaves the surface 0.45 eV above its lowest form, so its reaction energy, and any rise to its products, overstate what the exchange has to cost."]}, "run_times": ["search for a molecule's low forms with the learned potential OrbMol-v2, 2 runs (9 to 15 atoms): 17 to 43 s each on 8 vCPUs (AMD EPYC, Intel Xeon).", "search for the step's paths with the learned potential PET-MAD and D3(BJ) (207 atoms): 8,951 s on 16 vCPUs (Intel Xeon).", "r²SCAN+rVV10 relaxation, with the learned potential PET-MAD choosing the steps, 11 runs (192 to 207 atoms): 77 to 705 s each on 16 vCPUs (AMD EPYC, Intel Xeon).", "r²SCAN+rVV10 single point, with a search for lower electronic states, 14 runs (192 to 207 atoms): 75 to 358 s each on 16 vCPUs (AMD EPYC, Intel Xeon).", "r²SCAN+rVV10 relaxation of a molecule in the DFT code, with the learned potential PET-MAD choosing the steps, 3 runs (9 to 15 atoms): 20 to 74 s each on 8 vCPUs (AMD EPYC, Intel Xeon).", "r²SCAN+rVV10 single point of a molecule in the DFT code, with a search for lower electronic states, 5 runs (9 to 15 atoms): 27 to 74 s each on 8 vCPUs (AMD EPYC, Intel Xeon).", "r²SCAN+rVV10 search for saddles and their ends in the DFT code, with the learned potential PET-MAD choosing the steps (207 atoms): 5,046 s on 16 vCPUs (Intel Xeon).", "rev-vdW-DF2 single point of a molecule in the DFT code, with a search for lower electronic states, 4 runs (9 to 15 atoms): 27 to 61 s each on 8 vCPUs (AMD EPYC, Intel Xeon).", "RPBE single point of a molecule in the DFT code, with a search for lower electronic states, 4 runs (9 to 15 atoms): 15 to 46 s each on 8 vCPUs (AMD EPYC, AMD EPYC 9755, Intel Xeon).", "HSE06-D3(BJ) single point of a molecule in the DFT code, with a search for lower electronic states, 2 runs (9 to 15 atoms): 35 to 109 s each on 8 vCPUs (AMD EPYC, Intel Xeon).", "ωB97M-V single point of a molecule in the DFT code, with a search for lower electronic states, 2 runs (9 to 15 atoms): 146 to 236 s each on 8 vCPUs (AMD EPYC 9755, Intel Xeon).", "rev-vdW-DF2 single point, with a search for lower electronic states, 3 runs (192 to 198 atoms): 48 to 82 s each on 16 vCPUs (AMD EPYC).", "RPBE single point, with a search for lower electronic states, 3 runs (192 to 198 atoms): 39 to 169 s each on 16 vCPUs (AMD EPYC, Intel Xeon).", "HSE06-D3(BJ) single point, with a search for lower electronic states (192 atoms): 21 s on one H100.", "ωB97M-V single point, with a search for lower electronic states, 2 runs (192 atoms): 36 to 45 s each on one H200.", "rev-vdW-DF2 single points on 4 structures in the DFT code, with a search for lower electronic states (207 atoms): 682 s on 16 vCPUs (AMD EPYC 9755).", "RPBE single points on 4 structures in the DFT code, with a search for lower electronic states (207 atoms): 859 s on 16 vCPUs (Intel Xeon).", "HSE06-D3(BJ) single points on 4 structures in the DFT code, with a search for lower electronic states (207 atoms): 80 s on one H100.", "ωB97M-V single points on 4 structures in the DFT code, with a search for lower electronic states (207 atoms): 232 s on one H100.", "r²SCAN+rVV10 force constants by finite differences in the DFT code, 5 runs (192 to 207 atoms): 827 to 6,320 s each on 16 vCPUs (AMD EPYC, Intel Xeon).", "r²SCAN+rVV10 force constants by finite differences in the DFT code, 2 runs (9 to 15 atoms): 163 to 978 s each on 8 vCPUs (AMD EPYC, Intel Xeon).", "search for bound states with the learned potential PET-MAD and D3(BJ) (207 atoms): 426 s on 16 vCPUs (Intel Xeon).", "HSE06-D3(BJ) single point, with a search for lower electronic states (192 atoms): 16 s on one H200.", "search for low forms with the learned potential PET-MAD and D3(BJ) (198 atoms): 2,536 s on 16 vCPUs (AMD EPYC).", "HSE06-D3(BJ) single point, with a search for lower electronic states (198 atoms): 661 s on 16 vCPUs (Intel Xeon).", "a run of the DFT code that needed more memory (198 atoms): 626 s on 16 vCPUs (AMD EPYC).", "ωB97M-V single point, with a search for lower electronic states (198 atoms): 933 s on 32 vCPUs (Intel Xeon).", "r²SCAN+rVV10 relaxation of a molecule in the DFT code, with the learned potential OrbMol-v2 choosing the steps, 2 runs (9 to 15 atoms): 21 s each on 16 vCPUs (AMD EPYC).", "HSE06-D3(BJ) single point of a molecule in the DFT code, with a search for lower electronic states, 2 runs (9 to 15 atoms): 10 to 13 s each on one H200.", "ωB97M-V single point of a molecule in the DFT code, with a search for lower electronic states, 2 runs (9 to 15 atoms): 15 to 20 s each on one H200."]}